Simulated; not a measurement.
{"property": "migration barrier of a dopant or an impurity", "host": "YOF", "host_structure": "rhombohedral", "guest": "B", "defect": "interstitial B", "charge": 3, "unpaired_electrons": 0, "choice_of_charge": "A rough first look in r²SCAN tried the charges +3, +1 and −1. This one was taken as the lowest of those over part of the gap. It needn't be the stable one at a given Fermi level.", "definition": "The highest point of the lowest path that was found on which the guest can travel without end in at least one direction, counted from the defect's lowest form (a form is a relaxed local minimum), at a fixed charge and spin. As for diffusion in equilibrium, the path needn't pass through that form, though a guest that starts there has to get out of it first. The guest may take a host atom's site while that atom stays beside it (within 3.3 Å for the lowest form, unless the path has a lower one, and about 4.7 Å on the way, or 0.3 Å more in the larger cell). It leaves out the energy to form the defect, and any trapping at others.", "method": "Plane-wave PAW DFT in our DFT code, on the host's r²SCAN lattice, with the supercell fixed and all atoms free. Forms were relaxed from many starts and joined by climbing-image elastic bands, in r²SCAN at 420 eV, in 96 sites with one mean-value k-point. The search then went on from its low forms and hops in 288 sites with the Γ point. In all it took 113 relaxations and 104 bands in r²SCAN. r²SCAN's barrier is from single points on the deciding structures, at 520 eV with one mean-value k-point. HSE06's adds to each of those the change from r²SCAN to HSE06 in the 96-site cell, where both relaxed the forms and the bands. HSE06 had no search of its own. The barrier has no spin polarisation. Single points at 420 eV, with the searches' k-points, then tested the lowest form and the highest saddle against r²SCAN's triplet and, if that lay under 2.5 eV above, against a start with opposite spins. Warnings about magnetism can come from those. A charged cell has a uniform background, and no correction, which would nearly cancel in a barrier. There is no zero-point, thermal, spin–orbit or added dispersion term.", "known_errors": "Against measured barriers of interstitials, r²SCAN missed 13 in covalent semiconductors, mostly silicon, by 0.11 eV on average (at worst 0.75 too low); 5 of H, Li and He in TiO₂, SnO₂ and In₂O₃ by 0.42 eV on average (at worst 1.15 too low); and 10 loosely measured ones, most in nitrides, by 0.43 eV on average (at worst 1.15 too low). HSE06 did about as well. None was of a halogen or in HfO₂, ZrO₂ or Al₂O₃, and a measured barrier can include trapping or be along a harder direction. The search can miss a lower form or path. A second one, with other random starts and twice the effort, moved 3 of 97 barriers by over 0.1 eV. VASP, on the same structures, came within 0.02 eV of 18 r²SCAN barriers of closed-shell defects in hosts with a gap, on average, and 0.11 at worst.", "doubts": ["Some of these results are doubtful; see the notes after them."], "migration_barrier_eV": {"r2SCAN": 1.03, "HSE06": 1.0}, "r2SCAN_barrier_is_for_travel": "within the (0 0 1) plane", "directions": {"about": "These are r²SCAN's as relaxed, and those by extent count from form A. Directions and planes are in the conventional cell, and stand for their equivalents, which together may span more dimensions than one path does. All but the lowest had a lighter search, and so are upper bounds.", "r2SCAN_barriers_by_extent_of_travel_eV": {"within the (0 0 1) plane": 1.03, "in all three dimensions": 3.42}}, "path": {"about": "Structures and energies here are r²SCAN's as relaxed, before the final single points, and energies count from form A. A letter stands for all of a form's copies by symmetry, and a hop may be taken either way. Up to five of the lowest forms are listed, with those on the path. Other atoms than those named may lie well off their sites.", "forms": {"A": {"r2SCAN_energy_eV": 0.0, "is": "B between the sites. Nearest to the guest are 3 O at 1.35 to 1.38 Å."}, "B": {"r2SCAN_energy_eV": 0.25, "is": "B 1.0 Å from a site of F, with a displaced O atom 1.3 Å from it, and a host atom on another element's site. Nearest to the guest are 3 O at 1.34 to 1.39 Å."}, "C": {"r2SCAN_energy_eV": 0.62, "is": "B between the sites. Nearest to the guest are 4 O at 1.46 to 1.53 Å."}, "D": {"r2SCAN_energy_eV": 0.72, "is": "B between the sites. Nearest to the guest are 3 O at 1.37 to 1.41 Å."}, "E": {"r2SCAN_energy_eV": 0.81, "is": "B between the sites. Nearest to the guest are 3 O at 1.39 to 1.40 Å and 1 F at 1.97 Å."}}, "hops": [{"hop": 1, "between": ["C", "A"], "largest_moves": "O by 1.1 Å and B by 0.8 Å", "r2SCAN_energies_along_it_eV": [0.62, 1.03, 0.56, 0.1, 0.0], "is_the_highest": true}, {"hop": 2, "between": ["A", "A"], "largest_moves": "B by 1.3 Å", "r2SCAN_energies_along_it_eV": [0.0, 0.24, 0.93, 0.93, 0.24, 0.0]}], "a_sequence_of_hops_that_repeats": [1, 1, 2], "at_the_highest_saddle": "Nearest to the guest are 3 O at 1.40 to 1.44 Å and 1 O at 2.01 Å."}, "r2SCAN_as_relaxed_by_sites_in_the_supercell_eV": {"96": 1.05, "288": 1.03, "96, for the larger cell's form and saddle": 1.05}, "structures": {"about": "The cells are the host's r²SCAN ones. The atoms are those within 4.5 Å of the guest, in Å from it, as r²SCAN relaxed them. The saddle needn't lie beside the lowest form.", "space_group": "R-3m (166)", "conventional_cell_ang": [[3.796, 0.0, 0.0], [-1.898, 3.288, 0.0], [0.0, 0.0, 18.905]], "supercell_ang": [[15.185, 0.0, 0.0], [7.593, 13.151, 0.0], [0.0, 0.0, 18.905]], "lowest_form": ["B 0.00 0.00 0.00", "O 0.00 -0.64 -1.19", "O 1.20 0.23 0.64", "O -1.20 0.23 0.64", "Y 0.00 -1.00 2.19", "Y 2.08 0.39 -1.56", "Y -2.08 0.40 -1.56", "F 0.00 1.54 -2.43", "O 0.00 -2.83 1.03", "F 0.00 1.31 2.74", "O 1.95 2.47 -0.74", "O -1.95 2.47 -0.74", "Y 0.00 -3.01 -1.34", "Y -1.87 2.59 1.53", "Y 1.87 2.59 1.53", "F -1.98 -1.85 -2.35", "F 1.98 -1.85 -2.35", "O 0.00 3.59 0.94", "F -2.00 -1.72 2.65", "F 2.00 -1.72 2.65", "Y 0.00 3.62 -1.34", "O -3.76 -0.69 -0.65", "O 3.76 -0.69 -0.65", "F 1.91 0.35 -3.78", "F -1.91 0.35 -3.78", "F 3.46 1.19 2.33", "F -3.46 1.19 2.33", "Y -3.95 -0.87 1.58", "Y 3.95 -0.87 1.58", "F 0.00 -0.84 4.29"], "highest_saddle": ["B 0.00 0.00 0.00", "O -0.42 1.20 -0.60", "O -0.86 -0.29 1.09", "O 0.32 -1.13 -0.83", "O 1.90 -0.06 0.66", "Y -1.38 -0.34 -2.02", "Y 0.79 -1.62 1.73", "Y -1.12 2.05 1.55", "F 0.70 0.78 -2.76", "F 0.73 1.12 2.63", "Y 2.58 -0.14 -1.54", "O 0.68 3.15 0.78", "O -3.02 -1.26 -0.95", "O 2.65 1.99 -0.93", "Y 0.82 3.09 -1.49", "Y 2.55 2.02 1.38", "Y -3.08 -1.34 1.37", "F -1.19 -2.50 2.46", "O 0.75 -3.55 0.80", "F -1.16 -2.45 -2.64", "F -3.01 0.86 2.31", "Y 0.69 -3.57 -1.48", "F -2.97 1.08 -2.51", "F 2.43 -2.31 -2.37", "F 0.74 -1.33 3.89", "O -2.93 3.00 0.63", "F -1.26 -0.24 -4.15", "F 2.74 -2.36 2.43", "F -1.22 3.68 -2.24"]}, "notes_on_the_results": {"doubts": ["In r²SCAN a form with the displaced host atom further from the guest, or the host further rearranged, lies up to 0.2 eV below the lowest compact form. It isn't the zero here, so the barrier may be too low by that much, or the defect may break up before it travels.", "In r²SCAN the search met a form with two or more host atoms on other elements' sites, 1.2 eV under the path's top. It doesn't follow such forms, and a path through them could be lower."]}, "warnings_in_any_run_including_those_set_aside": {"cutoff_below_recommended": "The cutoff of 420 eV is below the recommended 500 eV.", "lost_moment": "An atom or the cell lost its initial magnetic moment.", "changed_spin": "The magnetic moment of an atom or the cell changed by 0.1 Bohr magnetons between two SCF runs.", "changed_orbitals": "An atom's p, d or f electrons moved to other orbitals or atoms between two SCF runs.", "neb_end_point": "The first end point is at least 0.091 eV higher than another geometry on the same side of the energy maximum, so the barrier from this end point is underestimated."}, "run_times": ["a first look at one charge, with several r²SCAN relaxations side by side, in our DFT code (97 atoms): 460 s on 16 vCPUs (AMD EPYC).", "a stretch of the search, which is many r²SCAN relaxations and elastic bands, in our DFT code, 3 runs (97 to 289 atoms): 3,840 to 6,342 s each on 16 vCPUs (AMD EPYC).", "r²SCAN single point, in our DFT code, 2 runs (97 atoms): 21 to 26 s each on 16 vCPUs (AMD EPYC).", "r²SCAN single point, at the higher cutoff and on the finer mesh, in our DFT code, 3 runs (289 atoms): 108 to 123 s each on 16 vCPUs (AMD EPYC).", "relaxations in r²SCAN and then in HSE06, in our DFT code (97 atoms): 132 s on 16 vCPUs (AMD EPYC).", "elastic bands in r²SCAN and then in HSE06, with their ends' relaxations, in our DFT code, 2 runs (97 atoms): 385 to 398 s each on 16 vCPUs (AMD EPYC).", "HSE06 single point, in our DFT code (97 atoms): 70 s on 16 vCPUs (AMD EPYC).", "r²SCAN single points that test a closed shell against spin-polarised states, in our DFT code, 3 runs (97 to 289 atoms): 52 to 325 s each on 16 vCPUs (AMD EPYC)."]}